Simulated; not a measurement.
{"formula": "Si2ON2", "space_group": "Cmc2_1", "property": "relaxed structure and formation energy", "method": {"name": "r²SCAN", "program": "dft", "known_error": "On compounds other than oxides and halides in our tests, it missed measured formation enthalpies by 0.06 eV per atom and volumes by 1.6% on average. Its competing phases and elements may have used one too. Put on one zero, their energies agreed within 0.13 meV per atom in nine of ten, but about one magnetic run in fifty ended in another state."}, "notes": ["A learned potential took the relaxation's first steps, and DFT finished it. No distortion of lower symmetry was looked for, except any that an order of spins or orbitals brings, so the crystal may be unstable against one.", "The hull is built from a list of measured and predicted phases of these elements, in the same method. Most of those were relaxed by a learned potential and then loosely by DFT, which in a few left the potential's cell as it was.", "The formation energy is relative to diamond Si, O₂ molecules and N₂ molecules.", "The gap in r²SCAN is typically 20 to 30% too narrow, by our tests."], "values": {"formation_energy_eV_per_atom": -1.831, "energy_above_hull_meV_per_atom": 0, "cohesive_energy_eV_per_atom": 6.18, "band_gap_eV": 5.61, "gap_is_direct": true, "least_direct_gap_eV": 5.61, "density_g_per_cm3": 2.8, "volume_Å3_per_atom": 11.87, "magnetic_order": "none", "dimensions_of_bonding": 3, "is_polar": true, "nearest_neighbours_Å": {"Si–O": 1.62, "Si–N": 1.72}, "neighbours": {"Si": "1 O at 1.62 Å and 3 N (2 at 1.72 and 1 at 1.73 Å) [SiON₃ tetrahedron]", "O": "2 Si at 1.62 Å (150° apart)", "N": "3 Si (2 at 1.72 and 1 at 1.73 Å)"}, "shortest_distances_of_other_pairs_Å": {"Si–Si": 2.94}, "lowest_mixture_of_other_formulas": [{"formula": "Si3N4", "space_group": "P6_3/m", "share_of_atoms": 0.7, "formation_energy_eV_per_atom": -1.283, "structure_is_from": "the Materials Project"}, {"formula": "SiO2", "space_group": "P3_221", "share_of_atoms": 0.3, "formation_energy_eV_per_atom": -3.021, "structure_is_from": "the Materials Project"}], "energy_above_that_mixture_meV_per_atom": -26}, "measured": ["Measured at an unlisted temperature: a = 8.872 Å, b = 5.492 Å and c = 4.849 Å (Sjöberg et al., Acta Crystallographica C, 1991; COD 2000185). The relaxed volume is 0.5% larger. In the measured cell, the relaxed fractional coordinates put every atom within 0.02 Å of its measured place.", "The measured enthalpy of formation is −1.84 ± 0.02 eV per atom, at 298 K, by Knudsen-cell mass spectrometry, taken here to be of the form with space group Cmc2_1 (from a paper on the web site osti.gov).", "The measured isotropic shear modulus is 90.6 GPa, by ultrasonic pulse-echo, on a polycrystal sintered with 5% MgO (Glandus and Boch, Silicates Industriels, 1980).", "The measured isotropic Young's modulus is 216.5 GPa, by ultrasonic pulse-echo, on a polycrystal sintered with 5% MgO (Glandus and Boch, Silicates Industriels, 1980).", "The measured isotropic Poisson's ratio is 0.2, by ultrasonic pulse-echo, on a polycrystal sintered with 5% MgO (Glandus and Boch, Silicates Industriels, 1980).", "The measured hardness is 19 GPa, a Vickers hardness (quoted by Zhao et al., arXiv:2305.19991, 2023).", "The measured linear thermal expansion is 2.86 × 10⁻⁶/K, from 293 to 473 K, by differential dilatometry, on a polycrystal sintered with 5% MgO (Glandus and Boch, Silicates Industriels, 1980).", "The measured static permittivity is 6.17, by dielectric measurement at 1 MHz, on a dense polycrystal hot-pressed with 2 mol% Li₂O (Tong et al., Journal of the European Ceramic Society, 2007).", "A measured enthalpy of formation is usually for about 298 K, and from the elements in their standard states. It includes zero-point motion and the heat that the compound and its elements take up from 0 K, which a calculated formation energy leaves out.", "Measured: density 2.81 g/cm³ (orthorhombic, theoretical density).", "Measured: density 2.8 g/cm³ (theoretical (fully dense) density).", "Measured: formation enthalpy -888 kJ/mol (powder, 298.15 K, Knudsen-cell mass spectrometry).", "Measured: formation enthalpy -887.5 kJ/mol (sinoite, 298.15 K).", "Measured: volume 11.70 Å³/atom (diffraction).", "Measured: volume 11.81 Å³/atom (diffraction).", "Measured: volume 11.76 Å³/atom (diffraction)."], "structure": {"cell": {"a": 8.885, "b": 5.501, "c": 4.856}, "sites": [["Si", "8b", 0.1768, 0.1506, 0], ["O", "4a", 0, 0.2108, 0.0513], ["N", "8b", 0.2183, 0.1241, 0.6552]], "relaxed_in": "r²SCAN", "before_relaxation": {"source": "a measured one from the Crystallography Open Database", "space_group": "Cmc2_1", "cell": {"a": 8.872, "b": 5.492, "c": 4.849}, "sites": [["Si", "8b", 0.1768, 0.1511, 0], ["O", "4a", 0, 0.2127, 0.0515], ["N", "8b", 0.219, 0.1229, 0.6548]]}}, "notes_on_the_results": {"notes": ["Through its 1 O and 3 N, Si shares corners with 7 Si (Si–N/O–Si 117 to 150°).", "Learned potentials relaxed some other structures of this formula and put them higher, and DFT didn't calculate them. The nearest are in space groups I4_1/amd and P-3m1, and are estimated to lie about 195 and 195 meV per atom higher.", "The relaxed crystal is itself among the listed phases, one from the Materials Project, and the Materials Project or the COD lists a sample in its space group.", "No moments survive from a start with parallel spins.", "The band gap is direct, at Γ."]}, "run_times": {"relaxation_and_ground_state": ["r²SCAN single point, 2 runs (10 atoms): 6 s (300 k-points) and 7 s (72 k-points, spin-polarised) on 4 vCPUs.", "r²SCAN relaxation (10 atoms, 72 k-points, 6 steps): 13 s on 4 vCPUs (Intel Xeon Platinum 8259CL).", "r²SCAN single point with band energies, 2 runs (10 atoms, 72 k-points): 4 s (bands at 4 k-points) and 7 s (bands at 100 k-points) on 4 vCPUs (AMD EPYC).", "Together these used 2.5 vCPU-minutes."]}}